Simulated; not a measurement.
{"formula": "Zr3Co7Cu2", "space_group": "R-3m", "property": "relaxed structure and formation energy", "method": {"name": "r²SCAN", "program": "dft", "known_error": "On magnetic metals in our tests, it missed measured formation enthalpies by 0.08 eV per atom and volumes by 2% on average. Its competing phases and elements may have used any of our builds. Put on one zero, their energies agreed within 0.13 meV per atom in nine of ten, but about one magnetic run in fifty ended in another state."}, "notes": ["A learned potential took the relaxation's first steps, and DFT finished it. No distortion of lower symmetry was looked for, except any that an order of spins or orbitals brings, so the crystal may be unstable against one.", "The hull is built from a list of measured and predicted phases of these elements, in the same method. Most of those were relaxed by a learned potential and then loosely by DFT, which in a few left the potential's cell as it was.", "In our tests the cohesive energies of 22 transition metals missed by 0.4 eV per atom on average, and a compound carries its elements' errors in proportion.", "The states at the Fermi level are averaged over about 0.1 eV.", "A label such as Zr1 counts that element's sites, in the structure's order.", "The formation energy is relative to ω-Zr (lower in r²SCAN than its usual form), ferromagnetic fcc Co (lower in r²SCAN than its usual form) and fcc Cu.", "Our list of phases has no other structure of this formula, so none was compared.", "r²SCAN puts the magnetic metals Cr, Fe and Co too low in energy beside many of their compounds, so one that has been made can seem unstable, most of all where that element is among its competing phases. In our tests, the formation energies of CoSb, Co₂P, Zr₂Co, HfCo₂, FeGe, FeSi and Cr₃Si lay about 0.1 to 0.2 eV per atom above measured ones, but those of Pt's alloys with Cr or Fe (CrPt₃, FePt, FePt₃ and Fe₃Pt) lay about as far below.", "r²SCAN can give a metal moments that are too large, or that the real one lacks, and can choose the wrong order."], "structure": {"cell": {"a": 4.771, "c": 24.684}, "sites": [["Zr", "3a", 0, 0, 0], ["Zr", "6c", 0, 0, 0.1381], ["Co", "3b", 0, 0, 0.5], ["Co", "18h", 0.1659, 0.8341, 0.2506], ["Cu", "6c", 0, 0, 0.3336]], "relaxed_in": "r²SCAN", "before_relaxation": {"source": "a calculated one from the Alexandria database", "space_group": "R-3m", "cell": {"a": 4.848, "c": 23.924}, "sites": [["Zr", "3a", 0, 0, 0], ["Zr", "6c", 0, 0, 0.1388], ["Co", "3b", 0, 0, 0.5], ["Co", "18h", 0.165, 0.835, 0.2487], ["Cu", "6c", 0, 0, 0.334]]}}, "values": {"formation_energy_eV_per_atom": -0.159, "energy_above_hull_meV_per_atom": 60, "cohesive_energy_eV_per_atom": 4.99, "band_gap_eV": 0.0, "states_at_fermi_level_per_eV_per_atom": 0.59, "unenhanced_sommerfeld_coefficient_mJ_per_K2_per_mol_of_atoms": 1.39, "density_g_per_cm3": 8.33, "volume_Å3_per_atom": 13.52, "magnetic_order": "ferrimagnetic", "kind_of_order_is_decided_in_this_method": true, "net_moment_μB_per_formula_unit": 6.54, "dimensions_of_bonding": 3, "is_polar": false, "nearest_neighbours_Å": {"Co–Co": 2.37, "Co–Cu": 2.46, "Zr–Co": 2.75, "Zr–Cu": 2.75}, "neighbours": {"Zr1": "6 Cu at 2.75 Å, 12 Co at 3.14 Å and 2 Zr at 3.41 Å", "Zr2": "12 Co (6 at 2.75, 3 at 2.84 and 3 at 3.10 Å) and 4 Zr (3 at 3.10 and 1 at 3.41 Å)", "Co1": "6 Co at 2.49 Å and 6 Zr at 2.84 Å [icosahedron]", "Co2": "5 Co (2 at 2.37, 2 at 2.40 and 1 at 2.49 Å), 2 Cu at 2.46 and 2.47 Å and 5 Zr (2 at 2.75, 1 at 3.10 and 2 at 3.14 Å) [icosahedron]", "Cu": "6 Co (3 at 2.46 and 3 at 2.47 Å), 3 Zr at 2.75 Å and 3 Cu at 2.75 Å"}, "lowest_mixture_of_other_formulas": [{"formula": "Zr6Co23", "space_group": "Fm-3m", "share_of_atoms": 0.497, "formation_energy_eV_per_atom": -0.195, "structure_is_from": "the Materials Project"}, {"formula": "Zr2Co3Cu4", "space_group": "Fmmm", "share_of_atoms": 0.375, "formation_energy_eV_per_atom": -0.216, "structure_is_by_analogy": true}, {"formula": "ZrCo", "space_group": "Pm-3m", "share_of_atoms": 0.128, "formation_energy_eV_per_atom": -0.318, "structure_is_from": "the Materials Project"}], "energy_above_that_mixture_meV_per_atom": 60}, "run_times": {"relaxation_and_ground_state": ["The learned potential PET-OMat, first guess at the structure, which DFT may not use (12 atoms): 10 s on 4 vCPUs (AMD EPYC).", "r²SCAN single point, 2 runs (12 atoms, spin-polarised): 40 s (64 k-points) and 80 s (256 k-points, light settings) on 4 vCPUs (Intel Xeon).", "r²SCAN relaxation, 5 runs (12 atoms, spin-polarised): from 11 s (256 k-points, 6 steps) to 35 s (578 k-points, 4 steps) on 16 vCPUs, summing to 95 s.", "r²SCAN single point, 4 runs (12 atoms, 256 k-points, light settings): from 12 s to 40 s (spin-polarised) on 4 vCPUs (Intel Xeon), summing to 1.7 min.", "r²SCAN single point, 19 runs (spin-polarised): from 10 s (12 atoms, 578 k-points) to 94 s (24 atoms, 128 k-points, light settings) on 16 vCPUs, summing to 11 min.", "r²SCAN single point with band energies (12 atoms, 578 k-points, bands at 154 k-points, spin-polarised): 42 s on 16 vCPUs (Intel Xeon).", "Together these used 3.9 vCPU-hours."]}}